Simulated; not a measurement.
{"formula": "LiBa2ReN4", "space_group": "P2_1/m", "property": "Seebeck coefficient against doping and temperature", "of": {"carriers": "holes"}, "method": {"name": "Boltzmann equation at a constant relaxation time, on HSE06's bands with spin–orbit coupling, as our own script fitted them to its levels and r²SCAN's", "program": "The DFT code and BoltzTraP2 26.3.1", "known_error": "In our only tests with gaps over 1 eV in r²SCAN, on three oxides and TiCoSb, whose gaps reach 2.2 eV, it fell short of all 14 measured coefficients, typically by a third."}, "notes": ["BoltzTraP2 interpolated the bands from 268 k-points that symmetry leaves distinct, and misses further points near the edges by about 1 meV.", "Each mass is that of one parabolic band with as many holes and the same conductivity or Seebeck coefficient.", "The values without an axis are for grains of all orientations side by side. In so low a symmetry the axes are the conductivity's principal ones, which are found anew at each doping and temperature.", "While one sign of carrier conducts, the coefficient depends on how the relaxation time changes with energy, and not on its length. The second set of values has scattering in proportion to the density of states, which in doped crystals missed measurements by more, nearly always falling short, and sometimes had the wrong sign.", "Doping only moves the Fermi level in the static crystal's bands, which is crude at 10²¹ per cm³. Phonon drag and polarons are left out, and whether the crystal can be so doped or so heated isn't calculated.", "The remaining notes are on the crystal's structure and ground state.", "The gap in r²SCAN is typically 20 to 30% too narrow, by our tests."], "caution": "Some of these results are doubtful; see the notes after them.", "values": {"net_doping_per_cm3": [1e+18, 1e+19, 1e+20, 1e+21], "seebeck_coefficient_microvolt_per_K": {"300 K": [718, 520, 322, 128], "600 K": [771, 573, 374, 175], "900 K": [802, 603, 405, 206]}, "seebeck_coefficient_with_scattering_by_density_of_states_microvolt_per_K": {"300 K": [694, 496, 299, 111], "600 K": [754, 556, 357, 160], "900 K": [786, 588, 389, 191]}, "seebeck_coefficient_by_axis_microvolt_per_K": {"best conducting": {"300 K": [726, 528, 329, 131], "600 K": [765, 566, 368, 164], "900 K": [785, 586, 388, 185]}, "second": {"300 K": [700, 502, 304, 118], "600 K": [775, 576, 378, 186], "900 K": [816, 618, 419, 224]}, "third": {"300 K": [751, 553, 353, 149], "600 K": [807, 609, 411, 213], "900 K": [851, 653, 454, 258]}}, "conductivity_over_relaxation_time_1e18_per_ohm_m_s": {"300 K": [0.007, 0.07, 0.69, 6.4], "600 K": [0.0056, 0.056, 0.55, 5.1], "900 K": [0.0045, 0.045, 0.44, 4.1]}, "conductivity_over_relaxation_time_by_axis_1e18_per_ohm_m_s": {"best conducting": {"300 K": [0.012, 0.12, 1.2, 12], "600 K": [0.0098, 0.098, 0.97, 8.9], "900 K": [0.0075, 0.074, 0.74, 6.7]}, "second": {"300 K": [0.0076, 0.076, 0.74, 6.1], "600 K": [0.0056, 0.056, 0.56, 5.1], "900 K": [0.0047, 0.047, 0.47, 4.4]}, "third": {"300 K": [0.0012, 0.012, 0.12, 1.3], "600 K": [0.0012, 0.012, 0.12, 1.2], "900 K": [0.0012, 0.012, 0.12, 1.2]}}, "fermi_level_below_the_valence_band_top_eV": {"300 K": [-0.16, -0.1, -0.04, 0.04], "600 K": [-0.37, -0.25, -0.13, 0.0], "900 K": [-0.59, -0.42, -0.24, -0.04]}, "conductivity_mass_in_electron_masses": {"300 K": [4.0, 4.0, 4.1, 4.4], "600 K": [5.1, 5.1, 5.1, 5.5], "900 K": [6.3, 6.3, 6.4, 6.8]}, "seebeck_mass_in_electron_masses": {"300 K": [5.7, 5.7, 5.6, 4.9], "600 K": [4.3, 4.3, 4.3, 3.9], "900 K": [3.6, 3.6, 3.6, 3.4]}, "highest_power_factor_over_relaxation_time_1e10_W_per_m_K2_s": {"300 K": 11, "600 K": 16, "900 K": 17}, "doping_at_that_power_factor_per_cm3": {"300 K": 6e+20, "600 K": 9e+20, "900 K": 1e+21}, "seebeck_coefficient_at_that_power_factor_microvolt_per_K": {"300 K": 176, "600 K": 189, "900 K": 206}, "gap_of_these_bands_eV": 2.83}, "structure": {"cell": {"a": 6.54, "b": 6.002, "c": 7.485, "beta": 109.71}, "sites": [["Li", "2e", 0.15, 0.25, 0.3644], ["Ba", "2e", 0.6912, 0.25, 0.4217], ["Ba", "2e", 0.7647, 0.25, 0.946], ["Re", "2e", 0.2073, 0.25, 0.7861], ["N", "2e", 0.3727, 0.25, 0.0337], ["N", "2e", 0.3793, 0.25, 0.6343], ["N", "4f", 0.032, 0.0077, 0.7347]], "relaxed_in": "r²SCAN", "starting_structure": "a calculated one from the Materials Project"}, "ground_state": {"method": "r²SCAN", "program": "dft", "energy_above_hull_meV_per_atom": 0, "magnetic_order": "none"}, "notes_on_the_results": {"notes": ["The bands are r²SCAN's, corrected by a fit to HSE06's own levels at 38 k-points. Near the edges the fit misses a point that is left out of it by about 2 meV, on average.", "The bands have a gap of 2.83 eV, against a gap of 2.19 eV in r²SCAN with spin–orbit coupling.", "Within 0.3 eV of their top, the valence bands have maxima at Γ (one valley), at a point near k = (0.28, 0, 0.17) (2 valleys, 0.23 eV lower) and at a point near k = (0.27, 0, 0.15) (2 valleys, 0.29 eV lower). Here k is in the reciprocal axes of the conventional cell. Valleys with a barrier of under 15 meV between them count as one.", "The highest power factor is sought among the dopings of 10¹⁷ to 10²¹ per cm³ that give the coefficient the carriers' own sign, and leave the Fermi level within 0.5 eV of the gap. At 900 K it is still rising at one of those limits."]}, "run_times": {"this_property": ["r²SCAN+SOC single point with band energies, 7 runs (16 atoms, 36 k-points): from 11 s (bands at 8 k-points) to 35 s (bands at 74 k-points) on 16 vCPUs (AMD EPYC), summing to 2.6 min.", "Gaussian-process model of a hybrid's correction to the bands, 3 runs: 2 s each on 4 vCPUs (AMD EPYC), summing to 6 s.", "HSE06+SOC single point with band energies, 2 runs (16 atoms, 18 k-points, light settings): 91 s (bands at 12 k-points) and 2.5 min (bands at 18 k-points) on 16 vCPUs (AMD EPYC).", "BoltzTraP2, band interpolation and Boltzmann transport (16 atoms, 11 bands, 268 irreducible k-points): 6 s on 4 vCPUs (AMD EPYC).", "BoltzTraP2, band interpolation and search for valleys (16 atoms, 11 bands, 268 irreducible k-points): 3 s on 4 vCPUs (AMD EPYC).", "Together these used 1.8 vCPU-hours."]}}